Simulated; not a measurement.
{"formula": "BaGa4", "space_group": "I4/mmm", "property": "optical response and colour of a metal", "method": {"name": "r²SCAN", "program": "dft", "known_error": "In our tests on 21 metals, its reflectance near 633 nm missed the measured one by 4 percentage points in the median, but by 19 to 28 in copper, TiN and AuAl₂, and in an earlier test by 38 in VN."}, "notes": ["The spectrum is that of independent particles, without local fields or spin–orbit coupling. The free electrons' damping isn't calculated, but taken as 0.1 eV. The transitions between bands are smeared by 0.1 eV, and their lifetimes, which would smooth peaks and dips, are left out.", "A reflectance is a flat surface's at normal incidence, and the colour is that of its mirror reflection in daylight. They and ε are means over polarisations. The film is free-standing and has that mean ε, and the sunlight is AM1.5G. The sphere is far smaller than the wavelength, and a value for a range is a mean over photon energy. The dip is the lowest clear local minimum from 390 to 750 nm, and its place is only rough.", "The lowest plasmon is taken as the first energy at which ε₁ rises through zero with an ε₂ under 2, or under 5 if that zero is sharp. The strongest peak of energy loss can lie far higher. Over 8 eV ε₁ often grazes zero, so the plasmon can be many eV wide, and another zero could have counted. Its energy hasn't been tested against measurement."], "values": {"unscreened_plasma_energy_of_free_electrons_eV": 4.8, "least_unscreened_plasma_energy_over_polarisations_eV": 3.56, "polarisation_of_plasmon_and_onset": "across c", "lowest_plasmon_eV": 12.13, "interband_onset_eV": null, "reflectance_percent": {"450 nm": 62, "550 nm": 57, "633 nm": 58, "650 nm": 58}, "permittivity_at_633_nm": {"ε1": 0.22, "ε2": 26}, "dip_in_reflectance": {"wavelength_nm": 740, "reflectance_percent": 56}, "interband_ε2": {"0.5 eV": 48, "0.75 eV": 36, "1 eV": 22, "1.25 eV": 23, "1.5 eV": 25, "2 eV": 25, "3 eV": 19, "5 eV": 5.4}, "colour_CIELAB": {"L*": 81, "a*": 1, "b*": -3, "C*": 4}, "sunlight_absorbed_by_an_opaque_piece_percent": 38, "daylight_through_a_10_nm_film_percent": 17, "width_of_hyperbolic_range_eV": 0.0, "absorption_of_a_small_sphere_in_water_um2_per_um3": {"400 to 700 nm": 11, "700 to 1350 nm": 4.7}, "mean_interband_ε2_from_800_to_2500_nm": 29}, "structure": {"cell": {"a": 4.574, "c": 10.683}, "sites": [["Ba", "2a", 0, 0, 0], ["Ga", "4d", 0, 0.5, 0.25], ["Ga", "4e", 0, 0, 0.3781]], "relaxed_in": "r²SCAN", "starting_structure": "a measured one from the Crystallography Open Database"}, "ground_state": {"method": "r²SCAN", "program": "dft", "energy_above_hull_meV_per_atom": 0, "magnetic_order": "none"}, "notes_on_the_results": {"notes": ["The free electrons' plasma energy is 4.80 eV (5.3 across c and 3.6 along c). The plasmon is given for light polarised across c, where the crystal conducts best. That polarisation's ε₁ first rises through zero at 1.65 eV, but with an ε₂ of 23 that is too damped to count as a plasmon. The lowest zero that is sharp, or has little loss, is the plasmon at 12.13 eV.", "Up to 8 eV, the mean ε₂ of the transitions between bands has a local peak of 27 at 1.8 eV. For light polarised across c, the ε₂ of the transitions between bands is already over 1 at 0.3 eV, the lowest energy that is looked at, so no onset is given. A clear window, in which it stays under 1 just above the plasmon, is looked for only where the plasmon lies under 5 eV.", "At 633 nm, by axis, ε is −1.9 + 25i across c and 4.4 + 29i along c.", "The absorption of a small sphere of it in water has no strong, clear peak between 0.5 and 5 eV, but rises to 84 μm² per μm³ by 5 eV. The sphere's plasmon needs ε₁ near −3.5 and a small ε₂.", "From 0.80 eV to 1.65 eV, ε₁ is negative for one polarisation and positive for another, and that is the widest of several such stretches. But to count as hyperbolic it has to be larger in size than ε₂ in both, and no such range is 0.05 eV wide. Within that stretch it comes nearest at 0.99 eV, where ε is −27 + 31i across c and 11 + 12i along c."]}, "run_times": {"this_property": ["r²SCAN single point with independent-particle optics (5 atoms, 512 k-points, 38 empty bands): 9.0 min on 4 vCPUs (AMD EPYC)."]}}